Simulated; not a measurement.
{"title": "On bare bixbyite In₂O₃(111), BBr₃ converts the oxide: one In atom leaves with Br ligands, and the rest of the reagent stays", "sort": "conversion", "process": "A model of a step in thermal atomic layer etching. Materials and reagents are varied systematically, so this pair needn't be a known or workable etch.", "surface": "bare bixbyite In₂O₃(111). The reacting atom is one of the top In atoms, chosen for its low coordination. It starts with 5 O as neighbours.", "notation": "Each energy is that of its equation's right side less the left, so it's negative where energy is released. What isn't in square brackets is a gas.", "series": [{"series": "On oxides, BBr₃ converts the oxide: a metal atom leaves with Br ligands, and the rest of the reagent stays", "what_changes": "the surface", "here": "bare bixbyite In₂O₃(111)"}, {"series": "On the (111) face of a bixbyite oxide, BBr₃ converts the oxide: a metal atom leaves with Br ligands, and the rest of the reagent stays", "what_changes": "the compound", "here": "In₂O₃"}], "method": {"slab": "The slab was cut from the bulk crystal, with 3 trilayers, of which the lowest is held. Its back is bare and relaxed. For this record DFT relaxed all but the 40 held atoms of the slab's 120 (In₄₈O₇₂), in a periodic cell of 14.32 by 14.32 Å at 120° (1.78 nm²) that is 27.5 Å high.", "dft": "Plane-wave PAW DFT in our DFT code, with a cutoff of 570 eV (around which the plane waves fade out), the Γ point alone, Gaussian smearing of 0.02 eV and a dipole correction. Each gas is one molecule in a box, at the same cutoff. Structures were converged on r²SCAN+rVV10's own forces, to 0.03 eV/Å unless a doubt says otherwise, by our optimiser, in which a learned potential only chooses the next point. Each energy is then a single point with a search for lower electronic states, magnetic ones included. The values in HSE06-D3(BJ), rev-vdW-DF2, RPBE and ωB97M-V are such single points on r²SCAN+rVV10's structures, and not those methods' own minima or saddles. RPBE has no dispersion term, so can put a state that dispersion binds, as it does a large adsorbed molecule, far too high.", "search": "Each changed surface was searched with the potential PET-MAD-S 1.6, learned from r²SCAN without spin, with D3(BJ) added, in 432 relaxations from random starts, short hot dynamics, ligands placed anew and hops of anions. Only forms in which every ligand is whole and bonded to some metal atom or the new centre, and no other metal atom has moved by over 1.6 Å, were counted. Those counts include a deeper search, from new starts and with more moves of anions, for the surface with 1 B in place of its In atom. Molecules' shapes and spins were searched with the learned potential OrbMol-v2. DFT relaxed the lowest one or few of each, and its own lowest is given. A lower form may exist."}, "known_errors": ["This sort of step hasn't been checked against measurements on surfaces.", "A search with twice the effort and another seed led DFT to a form of one of the changed surfaces over 0.1 eV lower in 11 of 46 repeated cases (by up to 1.33 eV). Those repeats were made without any deeper search. On halides, slabs with 1.5 to 2.1 times the atoms changed 12 cases' energies by 0.076 eV on average (2.1% of their mean size), and by at most 0.22. VASP, on the same structures and where it found the same total moments, changed 26 cases' energies by 0.035 eV on average (1.3% of their mean size), and by at most 0.18. A finer k-mesh changed 24 cases' energies by 0.007 eV on average (0.2% of their mean size), and by at most 0.08.", "With two or more ligands on the atom, one search alone can miss a far lower form. ", "Molecules and crystals passed our check of the changes between like cases, against measured or tabulated enthalpies, which include the vibrations that these energies lack. r²SCAN+rVV10's mean errors, with their shares of the enthalpies' mean size, were 0.17 eV (5%) for 19 sublimations of halides, 0.10 eV (9%) for 13 gaseous dimers and adducts, 0.31 eV (33%) for 9 gas reactions that each exchange two to four F for Cl (half of it from InF₃ alone) and 0.33 eV (35%) for 4 reactions that form gaseous acetylacetonates. In the first two groups its values mostly lie above the enthalpies. On r²SCAN+rVV10's structures the four shares were 4, 8, 50 and 52% in HSE06-D3(BJ); 11, 10, 39 and 46% in rev-vdW-DF2; 43, 42, 41 and 53% in RPBE; 4, 5, 35 and 24% in ωB97M-V.", "Energies are electronic ones, extrapolated to no smearing, with no zero-point, thermal or entropy terms and no spin–orbit coupling. They hold for this slab and coverage, and the slab's size wasn't varied for this case.", "These are differences between minima. No barrier was calculated, nor any decomposition of the ligands, and each gas is the one written molecule, though some would condense or form larger ones.", "A conversion counts from the free reagent and the bare surface, so it includes the binding of all that stays. The merely adsorbed reagent may lie far lower, so a negative value doesn't show that the oxide is etched."], "values": [{"quantity": "energy of the conversion", "definition": "[the starting surface] + BBr₃ → [the surface with 1 B in place of its In atom] + InBr₃", "eV": {"r²SCAN+rVV10": -0.88, "HSE06-D3(BJ)": -1.01, "rev-vdW-DF2": -1.03, "RPBE": -1.24}, "agreement": "The 3 methods with dispersion agree on the sign, and span 0.15 eV, or 17% of r²SCAN+rVV10's value. RPBE, without dispersion, has the same sign as r²SCAN+rVV10."}], "states": {"about": "All of these are r²SCAN+rVV10's, unless a key names another method. An atom's number is its place in the cell, and a bonded neighbour is any atom within about 1.3 times the sum of the covalent radii. A slab's gap and edges are those of the whole thin slab at its k-points, surface states and underside included, so they aren't the material's own. Where a molecule has no bound empty level, its LUMO is a state of its box. The dipole is the whole cell's, and is positive where its positive end is on top. Numbers differ from state to state. Positions are those of the reacting atom, its ligands and their bonded neighbours, or of the atoms around a vacancy, with the vacuum along +z.", "each": [{"state": "the starting surface", "formula": "In₄₈O₇₂", "bonded_neighbours_Å": {"In107": "O116 2.10, O78 2.13, O109 2.13, O110 2.15, O89 2.30"}, "bonds_that_tie_it_to_the_surface_Å": {"In107": [2.1, 2.13, 2.13, 2.15, 2.3]}, "bader_charges_e": {"In107": 1.91}, "gap_eV": {"r²SCAN+rVV10": 1.42, "HSE06-D3(BJ)": 2.39}, "band_edges_from_the_vacuum_eV": {"r²SCAN+rVV10": {"highest_filled": -6.51, "lowest_empty": -5.09}, "HSE06-D3(BJ)": {"highest_filled": -7.19, "lowest_empty": -4.8}}, "dipole_e_Å": 0.0, "positions_Å": "O78 5.51 3.12 10.99; O89 3.23 4.23 12.35; In107 5.17 3.21 13.09; O109 6.97 2.15 13.48; O110 5.53 5.29 13.48; O116 3.66 1.83 13.58"}, {"state": "BBr₃", "formula": "BBr₃", "bonded_neighbours_Å": {"B1": "Br4 1.90, Br3 1.90, Br2 1.90"}, "bader_charges_e": {"B1": 1.73, "Br4": -0.58}}, {"state": "the surface with 1 B in place of its In atom", "formula": "In₄₇BO₇₂", "bonded_neighbours_Å": {"B120": "O115 1.35, O108 1.41, O78 1.43"}, "bonds_that_tie_it_to_the_surface_Å": {"B120": [1.35, 1.41, 1.43]}, "bader_charges_e": {"B120": 2.41}, "gap_eV": {"r²SCAN+rVV10": 0.98, "HSE06-D3(BJ)": 1.93}, "band_edges_from_the_vacuum_eV": {"r²SCAN+rVV10": {"highest_filled": -6.11, "lowest_empty": -5.13}, "HSE06-D3(BJ)": {"highest_filled": -6.78, "lowest_empty": -4.85}}, "dipole_e_Å": -0.13, "positions_Å": "O78 5.56 3.06 11.19; O108 6.75 2.15 13.09; O115 4.36 1.81 12.86; B120 5.52 2.40 12.46"}, {"state": "InBr₃", "formula": "InBr₃", "bonded_neighbours_Å": {"In1": "Br3 2.44, Br4 2.44, Br2 2.44"}, "bader_charges_e": {"In1": 1.41, "Br2": -0.47, "Br3": -0.47, "Br4": -0.47}, "homo_lumo_gap_eV": {"r²SCAN+rVV10": 4.13, "HSE06-D3(BJ)": 4.93}, "positions_Å": "In1 8.20 8.27 8.62; Br2 9.19 8.83 6.46; Br3 6.82 6.28 8.85; Br4 8.60 9.71 10.55"}]}, "run_times": ["r²SCAN+rVV10 relaxation in our DFT code, with the learned potential PET-MAD choosing the steps, 2 runs (120 atoms): 43 to 77 s each on 16 vCPUs (AMD EPYC).", "r²SCAN+rVV10 single point in our DFT code, with a search for lower electronic states, 2 runs (120 atoms): 70 to 115 s each on 16 vCPUs (AMD EPYC).", "search for low forms with the learned potential PET-MAD and D3(BJ), 3 runs (120 to 122 atoms): 1,758 to 2,946 s each on 16 vCPUs (AMD EPYC).", "search for low forms with the learned potential PET-MAD and D3(BJ), 2 runs (120 to 122 atoms): 1,525 to 2,192 s each on 32 vCPUs (AMD EPYC).", "rev-vdW-DF2 single point in our DFT code, with a search for lower electronic states, 2 runs (120 atoms): 56 to 92 s each on 16 vCPUs (AMD EPYC).", "RPBE single point in our DFT code, with a search for lower electronic states, 2 runs (120 atoms): 35 to 76 s each on 16 vCPUs (AMD EPYC).", "HSE06-D3(BJ) single point in our DFT code, with a search for lower electronic states, 2 runs (120 atoms): 15 to 19 s each on one H100.", "ωB97M-V single point in our DFT code, with a search for lower electronic states (120 atoms): 31 s on one H200.", "search for a molecule's low forms with the learned potential OrbMol-v2, 2 runs (4 atoms): 7 to 11 s each on 8 vCPUs (AMD EPYC).", "r²SCAN+rVV10 relaxation of a molecule in our DFT code, with the learned potential OrbMol-v2 choosing the steps, 2 runs (4 atoms): 14 to 41 s each on 16 vCPUs (AMD EPYC, Intel Xeon).", "r²SCAN+rVV10 single point of a molecule in our DFT code, with a search for lower electronic states, 2 runs (4 atoms): 34 to 62 s each on 8 vCPUs (AMD EPYC, Intel Xeon).", "rev-vdW-DF2 single point of a molecule in our DFT code, with a search for lower electronic states, 2 runs (4 atoms): 21 to 32 s each on 8 vCPUs (AMD EPYC).", "RPBE single point of a molecule in our DFT code, with a search for lower electronic states, 2 runs (4 atoms): 10 to 17 s each on 8 vCPUs (AMD EPYC).", "HSE06-D3(BJ) single point of a molecule in our DFT code, with a search for lower electronic states, 2 runs (4 atoms): 8 to 11 s each on one H200.", "ωB97M-V single point of a molecule in our DFT code, with a search for lower electronic states, 2 runs (4 atoms): 11 to 12 s each on one H200."]}